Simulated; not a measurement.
{"formula": "Co4Al3Ge", "space_group": "Pmmm", "property": "orbital make-up of the electronic states", "method": {"name": "r²SCAN, with Löwdin's projections of the states", "program": "our DFT code", "known_error": "In our tests on 61 crystals, our DFT code and VASP agreed within 0.05 eV on a centre and 1 point on a share nine times in ten, but another choice of orbitals often changes a share by 10 to 60% of itself, and typically moves a centre by 0.1 eV, or by 0.3 for an early metal's d and 0.7 for a metal's p."}, "notes": ["Our DFT code projects the states on free atoms' orbitals, made orthogonal by Löwdin's method, and our own script averages over energy, so counts and shares are approximate.", "A shell's centre is the mean energy of the middle 80% of its filled states, over all its element's atoms, and its marks are the means around their 10% and 90% points. Its count includes its share of the bonds, so a formally empty shell has one too.", "Energies are from the Fermi level, and states are counted down to −12 eV, or −17 for Al 3p, Ge 4s and Ge 4p. A shell may have gaps between its marks, so its centre is a mean and needn't be a level. Weight in a distant band can pull a mark far out, and the centre too.", "Densities of states are of both spins, and are converged to about 5%, except beside narrow peaks and in dips. Those at the Fermi level are averaged over about 0.1 eV, so beside a steep edge they take in its tail.", "The rest of the states lies in shells that aren't named, such as most elements' outer s, or in no orbital, as between the atoms. Most metals' empty p shells aren't projected on, so their neighbours' counts and shares take in part of that weight.", "The remaining notes are on the crystal's structure and ground state.", "r²SCAN puts the magnetic metals Cr, Fe and Co too low in energy beside many of their compounds, so one that has been made can seem unstable, most of all where that element is among its competing phases.", "r²SCAN can give a metal moments that are too large, or that the real one lacks, and can choose the wrong order."], "caution": "The crystal's structure or ground state is in some doubt; see the notes after the results.", "values": {"filled_shells": {"Co 3d": {"electrons_per_atom": 8.1, "centre_eV": -2.17, "lower_mark_eV": -4.3, "upper_mark_eV": -1.0}, "Al 3p": {"electrons_per_atom": 2.3, "centre_eV": -4.63, "lower_mark_eV": -9.0, "upper_mark_eV": -1.6}, "Ge 4s": {"electrons_per_atom": 1.3, "centre_eV": -10.34, "lower_mark_eV": -12.7, "upper_mark_eV": -5.8}, "Ge 4p": {"electrons_per_atom": 2.9, "centre_eV": -5.25, "lower_mark_eV": -8.9, "upper_mark_eV": -2.0}}, "states_at_the_fermi_level_per_eV_per_atom": 0.26, "mean_states_per_eV_per_atom_in_ranges_from_the_fermi_level": {"−1.5 to 0 eV": 0.83, "−0.3 to 0 eV": 0.24, "0 to 0.3 eV": 0.25, "0 to 1.5 eV": 0.44}, "shares_at_the_fermi_level_percent": {"Co 3d": 63, "Al 3p": 17, "Ge 4p": 7, "Ge 4s": 1, "the rest": 12}, "states_at_the_fermi_level_per_eV_per_atom_of_its_element": {"Co 3d": 0.32, "Al 3p": 0.12, "Ge 4s": 0.028, "Ge 4p": 0.14}}, "structure": {"cell": {"a": 2.887, "b": 3.994, "c": 7.982}, "sites": [["Co", "1a", 0, 0, 0], ["Co", "1c", 0, 0, 0.5], ["Co", "2r", 0, 0.5, 0.2565], ["Al", "1f", 0.5, 0.5, 0], ["Al", "2s", 0.5, 0, 0.2448], ["Ge", "1h", 0.5, 0.5, 0.5]], "relaxed_in": "r²SCAN", "starting_structure": "a calculated one from the Alexandria database"}, "ground_state": {"method": "r²SCAN", "program": "our DFT code", "energy_above_hull_meV_per_atom": 27, "magnetic_order": "antiferromagnetic"}, "notes_on_the_results": {"notes": ["Within 1.5 eV of the Fermi level the density of states, per eV and atom and averaged over about 0.1 eV, is highest (2.01) at the lower end of that range. Within 1.5 eV of the Fermi level it is lowest (0.23) at −0.05 eV.", "The remaining notes are on the crystal's structure and ground state.", "In its magnetic order, a distortion strains the crystal by up to 1.4%, which is averaged out in the structure that is given."]}, "run_times": {"this_property": ["Our DFT code, r²SCAN single point with density of states (16 atoms, 300 k-points, 1,863-point k-mesh for the density of states, spin-polarised): 67 s on 16 vCPUs (AMD EPYC)."]}}